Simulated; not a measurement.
{"formula": "VFeCoSi", "space_group": "F-43m", "property": "orbital make-up of the electronic states", "method": {"name": "r²SCAN, with Löwdin's projections of the states", "program": "our DFT code", "known_error": "In our tests on 61 crystals, our DFT code and VASP agreed within 0.05 eV on a centre and 1 point on a share nine times in ten, but another choice of orbitals often changes a share by 10 to 60% of itself, and typically moves a centre by 0.1 eV, or by 0.3 for an early metal's d and 0.7 for a metal's p."}, "notes": ["Our DFT code projects the states on free atoms' orbitals, made orthogonal by Löwdin's method, and our own script averages over energy, so counts and shares are approximate.", "A shell's centre is the mean energy of the middle 80% of its filled states, over all its element's atoms, and its marks are the means around their 10% and 90% points. Its count includes its share of the bonds, so a formally empty shell has one too.", "Energies are from the Fermi level, and states are counted down to −12 eV, or −17 for V 3d and Si 3p. A shell may have gaps between its marks, so its centre is a mean and needn't be a level. Weight in a distant band can pull a mark far out, and the centre too.", "Densities of states are of both spins, and are converged to about 5%, except beside narrow peaks and in dips. Those at the Fermi level are averaged over about 0.1 eV, so beside a steep edge they take in its tail.", "The rest of the states lies in shells that aren't named, such as most elements' outer s, or in no orbital, as between the atoms. Most metals' empty p shells aren't projected on, so their neighbours' counts and shares take in part of that weight.", "The remaining notes are on the crystal's structure and ground state.", "r²SCAN puts the magnetic metals Cr, Fe and Co too low in energy beside many of their compounds, so one that has been made can seem unstable, most of all where that element is among its competing phases.", "r²SCAN can give a metal moments that are too large, or that the real one lacks, and can choose the wrong order."], "values": {"filled_shells": {"V 3d": {"electrons_per_atom": 4.0, "centre_eV": -2.81, "lower_mark_eV": -5.5, "upper_mark_eV": -0.8}, "Fe 3d": {"electrons_per_atom": 7.0, "centre_eV": -2.13, "lower_mark_eV": -4.5, "upper_mark_eV": -0.8}, "Co 3d": {"electrons_per_atom": 7.9, "centre_eV": -2.59, "lower_mark_eV": -4.7, "upper_mark_eV": -0.9}, "Si 3p": {"electrons_per_atom": 3.2, "centre_eV": -4.81, "lower_mark_eV": -6.7, "upper_mark_eV": -1.9}}, "states_at_the_fermi_level_per_eV_per_atom": 0.29, "mean_states_per_eV_per_atom_in_ranges_from_the_fermi_level": {"−1.5 to 0 eV": 0.9, "−0.3 to 0 eV": 0.4, "0 to 0.3 eV": 0.25, "0 to 1.5 eV": 0.94}, "shares_at_the_fermi_level_percent": {"V 3d": 49, "Fe 3d": 24, "Co 3d": 17, "Si 3p": 6, "the rest": 5}, "states_at_the_fermi_level_per_eV_per_atom_of_its_element": {"V 3d": 0.57, "Fe 3d": 0.27, "Co 3d": 0.19, "Si 3p": 0.066}}, "structure": {"cell": {"a": 5.616}, "sites": [["V", "4a", 0, 0, 0], ["Fe", "4c", 0.25, 0.25, 0.25], ["Co", "4d", 0.75, 0.75, 0.75], ["Si", "4b", 0.5, 0.5, 0.5]], "relaxed_in": "r²SCAN", "starting_structure": "a calculated one from the Materials Project"}, "ground_state": {"method": "r²SCAN", "program": "our DFT code", "energy_above_hull_meV_per_atom": 33, "magnetic_order": "ferromagnetic"}, "notes_on_the_results": {"notes": ["Within 1.5 eV of the Fermi level the density of states, per eV and atom and averaged over about 0.1 eV, is highest (2.19) at +1.45 eV. Within 1.5 eV of the Fermi level it is lowest (0.24) at +0.15 eV."]}, "run_times": {"this_property": ["Our DFT code, r²SCAN single point with density of states (4 atoms, 11×11×11 k-mesh, 20×20×20 k-mesh for the density of states, spin-polarised): 57 s on 4 vCPUs (Intel Xeon)."]}}